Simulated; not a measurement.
{"formula": "CsBiIn2I6", "space_group": "R3", "property": "orbital make-up of the electronic states", "method": {"name": "r²SCAN+rVV10, with Löwdin's projections of the states", "program": "our DFT code", "known_error": "In our tests on 61 crystals, our DFT code and VASP agreed within 0.05 eV on a centre and 1 point on a share nine times in ten, but another choice of orbitals often changes a share by 10 to 60% of itself, and typically moves a centre by 0.1 eV, or by 0.3 for an early metal's d and 0.7 for a metal's p."}, "notes": ["Our DFT code projects the states on free atoms' orbitals, made orthogonal by Löwdin's method, and our own script averages over energy, so counts and shares are approximate.", "A shell's centre is the mean energy of the middle 80% of its filled states, over all its element's atoms, and its marks are the means around their 10% and 90% points. Its count includes its share of the bonds, so a formally empty shell has one too.", "Energies are from the valence-band top, and states are counted down to −17 eV. A shell may have gaps between its marks, so its centre is a mean and needn't be a level. Weight in a distant band can pull a mark far out, and the centre too.", "The shares of the highest filled and the lowest empty state are means over any states that are degenerate with them. Those within 0.3 eV can differ, since a flatter band nearby can outweigh that state.", "The rest of the states lies in shells that aren't named, such as most elements' outer s, or in no orbital, as between the atoms. Most metals' empty p shells aren't projected on, so their neighbours' counts and shares take in part of that weight.", "The empty d shell of Cs isn't projected on, so the other atoms' shares take in part of that weight.", "These states are calculated without spin–orbit coupling, which would split Bi 6p, Cs 5p, I 5p and In 5p, and could mix or swap the make-up of the band edges.", "The remaining notes are on the crystal's structure and ground state.", "Without spin–orbit coupling, the gap in r²SCAN+rVV10 of a compound of Pb, Bi or Po can be far wider than the real one, as it is in PbTe and Bi₂Te₃.", "With spin–orbit coupling a gap in r²SCAN+rVV10 is usually too narrow, so it needn't be nearer the real one than the gap without."], "structure": {"cell": {"a": 8.328, "c": 23.543}, "sites": [["Cs", "3a", 0, 0, 0], ["Bi", "3a", 0, 0, 0.4893], ["In", "3a", 0, 0, 0.3101], ["In", "3a", 0, 0, 0.828], ["I", "9b", 0.0029, 0.5935, 0.0743], ["I", "9b", 0.0568, 0.3447, 0.2291]], "relaxed_in": "r²SCAN+rVV10", "starting_structure": "a calculated one from the Alexandria database"}, "values": {"filled_shells": {"Cs 5p": {"electrons_per_atom": 6.0, "centre_eV": -8.91, "lower_mark_eV": -9.0, "upper_mark_eV": -8.9}, "Bi 6s": {"electrons_per_atom": 2.0, "centre_eV": -11.36, "lower_mark_eV": -13.7, "upper_mark_eV": -5.7}, "Bi 6p": {"electrons_per_atom": 2.3, "centre_eV": null, "lower_mark_eV": null, "upper_mark_eV": -3.0}, "In 5s": {"electrons_per_atom": 1.9, "centre_eV": -3.31, "lower_mark_eV": -5.4, "upper_mark_eV": -0.5}, "In 5p": {"electrons_per_atom": 1.1, "centre_eV": null, "lower_mark_eV": null, "upper_mark_eV": -1.7}, "I 5p": {"electrons_per_atom": 5.3, "centre_eV": -2.55, "lower_mark_eV": -4.4, "upper_mark_eV": -1.6}}, "shares_within_0.3_eV_of_the_valence_band_top_percent": {"I 5p": 50, "In 5s": 39, "In 5p": 4, "Bi 6p": 4, "the rest": 3}, "shares_within_0.3_eV_of_the_conduction_band_bottom_percent": {"Bi 6p": 48, "I 5p": 23, "In 5p": 17, "the rest": 12}, "shares_of_the_highest_filled_state_percent": {"I 5p": 51, "In 5s": 41, "Bi 6p": 4, "In 5p": 1, "the rest": 2}, "shares_of_the_lowest_empty_state_percent": {"Bi 6p": 44, "In 5p": 23, "I 5p": 19, "the rest": 14}}, "ground_state": {"method": "r²SCAN+rVV10", "program": "our DFT code", "energy_above_hull_meV_per_atom": 95, "magnetic_order": "none"}, "notes_on_the_results": {"notes": ["Part of Bi 6p lies far down, among the s bands, which pull its lower mark down to −10.7 eV, and can pull its centre too, which comes out at −4.58 eV, so neither is given as a value.", "Part of In 5p lies far down, among the s bands, which pull its lower mark down to −12.9 eV, and can pull its centre too, which comes out at −4.55 eV, so neither is given as a value.", "The highest energy at which Cs 5p holds most of the states is −8.88 eV, and the next band begins 3.20 eV above that."]}, "run_times": {"this_property": ["Our DFT code, r²SCAN+rVV10 single point with density of states (10 atoms, 4×4×4 k-mesh, 8×8×8 k-mesh for the density of states): 1.9 min on 16 vCPUs (Intel Xeon)."]}}